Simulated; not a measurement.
{"formula": "Cs4MnGe3Br12", "space_group": "Im-3m", "property": "electric field gradients and quadrupole couplings", "method": {"name": "r²SCAN+U+rVV10 (U = 1.7 eV on Mn)", "program": "dft", "known_error": "In our tests on 74 crystals, none a known magnet or with a U, 83 quadrupole couplings lay typically 10% from the measured ones, but small ones can be far off, and in four salts with nearly degenerate d orbitals Fe's Mössbauer splittings were mostly 1.6 to 3 times too large."}, "notes": ["The gradients are for atoms at rest. Vzz is the tensor's principal value of largest size. A coupling is the size of eQVzz/h, for the isotope's tabulated quadrupole moment Q (Stone, IAEA, INDC(NDS)-0833, 2021). A site's number counts its element's sites in the structure's order.", "The remaining notes are on the crystal's structure and ground state.", "In our tests on five chlorides and bromides, the gap in r²SCAN with a U was up to 1.5 eV too narrow.", "r²SCAN+U+rVV10 can choose the wrong magnetic order, or give one to a crystal that really has none."], "values": {"sites": {"Cs": {"Vzz_1e21_V_per_m2": -0.48, "asymmetry": 0.01, "isotope": "133Cs", "quadrupole_coupling_size_MHz": 0.04, "highest_NQR_line_MHz": 0.009}, "Mn": {"Vzz_1e21_V_per_m2": 0.0}, "Ge": {"Vzz_1e21_V_per_m2": 3.03, "asymmetry": 0.0, "isotope": "73Ge", "quadrupole_coupling_size_MHz": 14.4, "highest_NQR_line_MHz": 2.39}, "Br1": {"Vzz_1e21_V_per_m2": 30.2, "asymmetry": 0.0, "Vzz_axis": "along ⟨100⟩ (towards a neighbouring Ge)", "isotope": "79Br", "quadrupole_coupling_size_MHz": 225, "highest_NQR_line_MHz": 113}, "Br2": {"Vzz_1e21_V_per_m2": 25.5, "asymmetry": 0.0, "Vzz_axis": "along ⟨100⟩ (along its bonds to Ge and Mn)", "isotope": "79Br", "quadrupole_coupling_size_MHz": 190, "highest_NQR_line_MHz": 95.0}}}, "structure": {"cell": {"a": 10.935}, "sites": [["Cs", "8c", 0.25, 0.25, 0.25], ["Mn", "2a", 0, 0, 0], ["Ge", "6b", 0, 0.5, 0.5], ["Br", "12d", 0.25, 0, 0.5], ["Br", "12e", 0.2455, 0, 0]], "relaxed_in": "r²SCAN+U+rVV10 (U = 1.7 eV on Mn)", "starting_structure": "a calculated one from the Alexandria database"}, "ground_state": {"method": "r²SCAN+U+rVV10", "program": "dft", "energy_above_hull_meV_per_atom": 19, "magnetic_order": "antiferromagnetic"}, "notes_on_the_results": {"notes": ["By Löwdin's projections, Br1's p orbital along the axis of Vzz holds 1.56 electrons, and the two across it 1.87 each on average; Br2's p orbital along the axis of Vzz holds 1.68 electrons, and the two across it 1.88 each on average. These counts move charge from anions to cations, so they compare only between sites with like neighbours, and to about 0.03 electron. In our tests such counts followed large changes of a gradient, but not always those of about 10%.", "The gradients are those of the magnetic state, whose order, uneven filling of the orbitals or slight distortion can give a site a gradient or an asymmetry that the structure's symmetry forbids. Where it makes a site's atoms differ, the largest is given. Vzz runs from +2.93 to +3.03 at Ge. An NQR line leaves out the hyperfine field of that order, which would split it."]}, "run_times": {"this_property": ["r²SCAN+U+rVV10 single point with electric field gradients (40 atoms, 32 k-points, spin-polarised): 1.9 min on 16 vCPUs (Intel Xeon).", "r²SCAN+U+rVV10 single point (40 atoms, 32 k-points, spin-polarised): 1.8 min on 16 vCPUs (Intel Xeon).", "Together these used 59 vCPU-minutes."]}}